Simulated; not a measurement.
{"formula": "K2NaMnO4", "space_group": "Fddd", "property": "infrared spectrum", "method": {"name": "r²SCAN+U (U = 1.7 eV on Mn), from the harmonic vibrations at Γ and the Born charges, with those charges from Berry phases, and with the electronic permittivity in HSE06", "program": "dft", "known_error": "In our tests of r²SCAN on 200 measured infrared and Raman lines of 41 crystals, half of the frequencies were within 1.6% and nine in ten within 7%, soft ones worst, but no intensity was compared with a measurement; none of those tests was on a magnet."}, "notes": ["In our tests HSE06's electronic permittivity was 5% below the measured one in MnO, and 7 to 25% below PBEsol+U's in four oxides.", "By symmetry, the optical modes are 10Ag + 12B1g + 13B2g + 13B3g, seen in Raman spectra alone; 11B1u + 12B2u + 12B3u, seen in infrared spectra alone; and 10Au, seen in neither.", "Only a few kinds of bond are examined in naming a mode's motion, so it may also stretch others.", "The lines are at their harmonic, transverse frequencies. Stability away from Γ wasn't calculated. Intensities are areas, averaged over directions and for a mole of the formula as it's written. A relative one has the largest as 100, and is null where symmetry forbids the line. Brackets give the direction of the field that is absorbed. Only the main shares of the kinetic energy are given.", "The remaining notes are on the crystal's structure and ground state.", "In our tests on oxides, the gap in r²SCAN with a U missed measured ones by 0.5 eV on average, and was about as often too wide as too narrow.", "r²SCAN+U can choose the wrong magnetic order, or give one to a crystal that really has none."], "caution": "The crystal's structure or ground state is in some doubt; see the notes after the results.", "structure": {"origin_choice": 2, "cell": {"a": 10.355, "b": 11.293, "c": 17.022}, "sites": [["K", "16e", 0.3052, 0.125, 0.125], ["K", "16g", 0.125, 0.125, 0.5148], ["Na", "16g", 0.125, 0.125, 0.283], ["Mn", "16f", 0.125, 0.3819, 0.125], ["O", "32h", 0.0066, 0.03, 0.3811], ["O", "32h", 0.1157, 0.2947, 0.2058]], "relaxed_in": "r²SCAN+U (U = 1.7 eV on Mn)", "starting_structure": "a calculated one from the Materials Project"}, "values": {"infrared_active_lines": 35, "strongest_line_cm-1": 770, "its_intensity_km_per_mol": 854, "total_intensity_km_per_mol": 3276, "highest_polar_longitudinal_frequency_cm-1": 863, "lines": [{"frequency_cm-1": 57, "symmetry": "B3g", "relative_intensity": null, "raman_active": true, "kinetic_energy": "O 62%, Na 18%"}, {"frequency_cm-1": 60, "symmetry": "B3u (∥ a)", "relative_intensity": 2, "raman_active": false, "kinetic_energy": "O 89%", "motion": "turns MnO₄ groups"}, {"frequency_cm-1": 62, "symmetry": "B1g", "relative_intensity": null, "raman_active": true, "kinetic_energy": "O 61%, K 31%"}, {"frequency_cm-1": 62, "symmetry": "B2g", "relative_intensity": null, "raman_active": true, "kinetic_energy": "K 75%, Na 19%"}, {"frequency_cm-1": 68, "symmetry": "B2u (∥ b)", "relative_intensity": 0, "raman_active": false, "kinetic_energy": "K 96%"}, {"frequency_cm-1": 74, "symmetry": "B1u (∥ c)", "relative_intensity": 6, "raman_active": false, "kinetic_energy": "O 46%, K 41%"}, {"frequency_cm-1": 75, "symmetry": "Au", "relative_intensity": null, "raman_active": false, "kinetic_energy": "O 72%, K 21%", "motion": "turns MnO₄ groups"}, {"frequency_cm-1": 82, "symmetry": "B3g", "relative_intensity": null, "raman_active": true, "kinetic_energy": "O 66%, Mn 30%", "motion": "shifts MnO₄ groups"}, {"frequency_cm-1": 87, "symmetry": "B2g", "relative_intensity": null, "raman_active": true, "kinetic_energy": "K 42%, O 32%, Mn 18%"}, {"frequency_cm-1": 90, "symmetry": "B1u (∥ c)", "relative_intensity": 2, "raman_active": false, "kinetic_energy": "K 39%, O 36%, Mn 26%"}, {"frequency_cm-1": 92, "symmetry": "B3g", "relative_intensity": null, "raman_active": true, "kinetic_energy": "K 53%, O 21%"}, {"frequency_cm-1": 92, "symmetry": "B3u (∥ a)", "relative_intensity": 3, "raman_active": false, "kinetic_energy": "O 50%, K 43%"}, {"frequency_cm-1": 92, "symmetry": "B1g", "relative_intensity": null, "raman_active": true, "kinetic_energy": "K 72%, O 25%"}, {"frequency_cm-1": 96, "symmetry": "B2u (∥ b)", "relative_intensity": 0, "raman_active": false, "kinetic_energy": "K 67%, O 24%"}, {"frequency_cm-1": 100, "symmetry": "B3g", "relative_intensity": null, "raman_active": true, "kinetic_energy": "K 61%, O 16%"}, {"frequency_cm-1": 101, "symmetry": "B2g", "relative_intensity": null, "raman_active": true, "kinetic_energy": "K 81%"}, {"frequency_cm-1": 103, "symmetry": "B1g", "relative_intensity": null, "raman_active": true, "kinetic_energy": "O 46%, Mn 30%, K 24%", "motion": "shifts MnO₄ groups"}, {"frequency_cm-1": 105, "symmetry": "B3u (∥ a)", "relative_intensity": 0, "raman_active": false, "kinetic_energy": "K 55%, O 20%, Mn 17%"}, {"frequency_cm-1": 111, "symmetry": "B2g", "relative_intensity": null, "raman_active": true, "kinetic_energy": "K 56%, O 27%"}, {"frequency_cm-1": 120, "symmetry": "B1g", "relative_intensity": null, "raman_active": true, "kinetic_energy": "K 86%"}, {"frequency_cm-1": 120, "symmetry": "B2u (∥ b)", "relative_intensity": 0, "raman_active": false, "kinetic_energy": "K 72%, Na 15%"}, {"frequency_cm-1": 122, "symmetry": "B3g", "relative_intensity": null, "raman_active": true, "kinetic_energy": "K 65%, O 20%"}, {"frequency_cm-1": 122, "symmetry": "Ag", "relative_intensity": null, "raman_active": true, "kinetic_energy": "K 46%, Mn 31%, O 24%"}, {"frequency_cm-1": 123, "symmetry": "B3u (∥ a)", "relative_intensity": 3, "raman_active": false, "kinetic_energy": "K 39%, O 30%, Mn 22%"}, {"frequency_cm-1": 123, "symmetry": "B1u (∥ c)", "relative_intensity": 0, "raman_active": false, "kinetic_energy": "K 65%, O 32%"}, {"frequency_cm-1": 126, "symmetry": "Au", "relative_intensity": null, "raman_active": false, "kinetic_energy": "K 38%, Mn 35%, O 25%", "motion": "shifts MnO₄ groups"}, {"frequency_cm-1": 130, "symmetry": "Ag", "relative_intensity": null, "raman_active": true, "kinetic_energy": "K 64%, O 28%"}, {"frequency_cm-1": 134, "symmetry": "B3u (∥ a)", "relative_intensity": 1, "raman_active": false, "kinetic_energy": "K 41%, Na 32%, O 26%"}, {"frequency_cm-1": 145, "symmetry": "B2g", "relative_intensity": null, "raman_active": true, "kinetic_energy": "O 49%, K 31%"}, {"frequency_cm-1": 146, "symmetry": "B1u (∥ c)", "relative_intensity": 0, "raman_active": false, "kinetic_energy": "O 51%, K 44%"}, {"frequency_cm-1": 146, "symmetry": "B3u (∥ a)", "relative_intensity": 13, "raman_active": false, "kinetic_energy": "K 71%, O 18%"}, {"frequency_cm-1": 148, "symmetry": "B1g", "relative_intensity": null, "raman_active": true, "kinetic_energy": "K 67%, O 26%"}, {"frequency_cm-1": 150, "symmetry": "B1u (∥ c)", "relative_intensity": 6, "raman_active": false, "kinetic_energy": "K 61%, O 26%"}, {"frequency_cm-1": 151, "symmetry": "Ag", "relative_intensity": null, "raman_active": true, "kinetic_energy": "O 60%, K 37%"}, {"frequency_cm-1": 151, "symmetry": "B2u (∥ b)", "relative_intensity": 4, "raman_active": false, "kinetic_energy": "O 51%, K 45%"}, {"frequency_cm-1": 153, "symmetry": "Au", "relative_intensity": null, "raman_active": false, "kinetic_energy": "K 64%, O 30%"}, {"frequency_cm-1": 154, "symmetry": "B3g", "relative_intensity": null, "raman_active": true, "kinetic_energy": "O 59%, K 26%"}, {"frequency_cm-1": 157, "symmetry": "B2u (∥ b)", "relative_intensity": 17, "raman_active": false, "kinetic_energy": "K 54%, O 34%"}, {"frequency_cm-1": 158, "symmetry": "B2g", "relative_intensity": null, "raman_active": true, "kinetic_energy": "K 90%"}, {"frequency_cm-1": 158, "symmetry": "B3g", "relative_intensity": null, "raman_active": true, "kinetic_energy": "K 70%, O 19%"}, {"frequency_cm-1": 164, "symmetry": "B1g", "relative_intensity": null, "raman_active": true, "kinetic_energy": "O 57%, Mn 31%"}, {"frequency_cm-1": 166, "symmetry": "Ag", "relative_intensity": null, "raman_active": true, "kinetic_energy": "K 47%, O 33%"}, {"frequency_cm-1": 169, "symmetry": "B3u (∥ a)", "relative_intensity": 4, "raman_active": false, "kinetic_energy": "Na 63%, O 24%"}, {"frequency_cm-1": 171, "symmetry": "B2u (∥ b)", "relative_intensity": 0, "raman_active": false, "kinetic_energy": "Na 72%, K 23%"}, {"frequency_cm-1": 171, "symmetry": "B1u (∥ c)", "relative_intensity": 4, "raman_active": false, "kinetic_energy": "O 65%"}, {"frequency_cm-1": 174, "symmetry": "B1g", "relative_intensity": null, "raman_active": true, "kinetic_energy": "O 51%, Na 30%, Mn 15%"}, {"frequency_cm-1": 176, "symmetry": "Au", "relative_intensity": null, "raman_active": false, "kinetic_energy": "K 71%, O 19%"}, {"frequency_cm-1": 195, "symmetry": "B3g", "relative_intensity": null, "raman_active": true, "kinetic_energy": "Na 65%, O 26%"}, {"frequency_cm-1": 213, "symmetry": "B2g", "relative_intensity": null, "raman_active": true, "kinetic_energy": "Na 76%"}, {"frequency_cm-1": 217, "symmetry": "B2g", "relative_intensity": null, "raman_active": true, "kinetic_energy": "Na 65%, O 21%"}, {"frequency_cm-1": 231, "symmetry": "Ag", "relative_intensity": null, "raman_active": true, "kinetic_energy": "Na 80%, O 17%"}, {"frequency_cm-1": 237, "symmetry": "B2u (∥ b)", "relative_intensity": 6, "raman_active": false, "kinetic_energy": "Na 79%"}, {"frequency_cm-1": 240, "symmetry": "B3g", "relative_intensity": null, "raman_active": true, "kinetic_energy": "Na 63%, O 27%"}, {"frequency_cm-1": 241, "symmetry": "Au", "relative_intensity": null, "raman_active": false, "kinetic_energy": "Na 80%, O 16%"}, {"frequency_cm-1": 243, "symmetry": "B1g", "relative_intensity": null, "raman_active": true, "kinetic_energy": "Na 61%, O 23%"}, {"frequency_cm-1": 259, "symmetry": "B3u (∥ a)", "relative_intensity": 8, "raman_active": false, "kinetic_energy": "Na 63%, O 29%"}, {"frequency_cm-1": 264, "symmetry": "B1u (∥ c)", "relative_intensity": 8, "raman_active": false, "kinetic_energy": "Na 66%, O 22%"}, {"frequency_cm-1": 300, "symmetry": "B2u (∥ b)", "relative_intensity": 0, "raman_active": false, "kinetic_energy": "O 98%", "motion": "bends MnO₄ groups"}, {"frequency_cm-1": 307, "symmetry": "B2g", "relative_intensity": null, "raman_active": true, "kinetic_energy": "O 97%", "motion": "bends MnO₄ groups"}, {"frequency_cm-1": 314, "symmetry": "B2u (∥ b)", "relative_intensity": 2, "raman_active": false, "kinetic_energy": "O 86%", "motion": "bends MnO₄ groups"}, {"frequency_cm-1": 317, "symmetry": "Ag", "relative_intensity": null, "raman_active": true, "kinetic_energy": "O 99%", "motion": "bends MnO₄ groups"}, {"frequency_cm-1": 322, "symmetry": "B2g", "relative_intensity": null, "raman_active": true, "kinetic_energy": "O 86%", "motion": "bends MnO₄ groups"}, {"frequency_cm-1": 324, "symmetry": "Ag", "relative_intensity": null, "raman_active": true, "kinetic_energy": "O 82%, Mn 16%", "motion": "bends MnO₄ groups"}, {"frequency_cm-1": 326, "symmetry": "Au", "relative_intensity": null, "raman_active": false, "kinetic_energy": "O 98%", "motion": "bends MnO₄ groups"}, {"frequency_cm-1": 331, "symmetry": "B1u (∥ c)", "relative_intensity": 3, "raman_active": false, "kinetic_energy": "O 71%, Mn 26%", "motion": "bends MnO₄ groups"}, {"frequency_cm-1": 337, "symmetry": "B3u (∥ a)", "relative_intensity": 8, "raman_active": false, "kinetic_energy": "O 64%, Mn 34%", "motion": "bends MnO₄ groups"}, {"frequency_cm-1": 342, "symmetry": "B1g", "relative_intensity": null, "raman_active": true, "kinetic_energy": "O 77%, Mn 21%", "motion": "bends MnO₄ groups"}, {"frequency_cm-1": 342, "symmetry": "B2u (∥ b)", "relative_intensity": 6, "raman_active": false, "kinetic_energy": "O 80%", "motion": "bends MnO₄ groups"}, {"frequency_cm-1": 343, "symmetry": "B3g", "relative_intensity": null, "raman_active": true, "kinetic_energy": "O 66%, Mn 30%", "motion": "bends MnO₄ groups"}, {"frequency_cm-1": 344, "symmetry": "B3u (∥ a)", "relative_intensity": 0, "raman_active": false, "kinetic_energy": "O 75%, Mn 23%", "motion": "bends MnO₄ groups"}, {"frequency_cm-1": 349, "symmetry": "Au", "relative_intensity": null, "raman_active": false, "kinetic_energy": "O 80%", "motion": "bends MnO₄ groups"}, {"frequency_cm-1": 350, "symmetry": "B2g", "relative_intensity": null, "raman_active": true, "kinetic_energy": "O 77%", "motion": "bends MnO₄ groups"}, {"frequency_cm-1": 359, "symmetry": "B3g", "relative_intensity": null, "raman_active": true, "kinetic_energy": "O 71%, Mn 24%", "motion": "bends MnO₄ groups"}, {"frequency_cm-1": 362, "symmetry": "B1u (∥ c)", "relative_intensity": 8, "raman_active": false, "kinetic_energy": "O 77%, Mn 22%", "motion": "bends MnO₄ groups"}, {"frequency_cm-1": 374, "symmetry": "B1g", "relative_intensity": null, "raman_active": true, "kinetic_energy": "O 79%, Mn 15%", "motion": "bends MnO₄ groups"}, {"frequency_cm-1": 375, "symmetry": "Au", "relative_intensity": null, "raman_active": false, "kinetic_energy": "O 87%", "motion": "bends MnO₄ groups"}, {"frequency_cm-1": 375, "symmetry": "Ag", "relative_intensity": null, "raman_active": true, "kinetic_energy": "O 86%", "motion": "bends MnO₄ groups"}, {"frequency_cm-1": 767, "symmetry": "B3u (∥ a)", "relative_intensity": 22, "raman_active": false, "kinetic_energy": "O 72%, Mn 28%", "motion": "stretches Mn–O antisymmetrically"}, {"frequency_cm-1": 770, "symmetry": "B2u (∥ b)", "relative_intensity": 100, "raman_active": false, "kinetic_energy": "O 72%, Mn 28%", "motion": "stretches Mn–O antisymmetrically"}, {"frequency_cm-1": 772, "symmetry": "B1u (∥ c)", "relative_intensity": 69, "raman_active": false, "kinetic_energy": "O 72%, Mn 28%", "motion": "stretches Mn–O antisymmetrically"}, {"frequency_cm-1": 784, "symmetry": "B3g", "relative_intensity": null, "raman_active": true, "kinetic_energy": "O 73%, Mn 27%", "motion": "stretches Mn–O antisymmetrically"}, {"frequency_cm-1": 799, "symmetry": "B1g", "relative_intensity": null, "raman_active": true, "kinetic_energy": "O 71%, Mn 28%", "motion": "stretches Mn–O antisymmetrically"}, {"frequency_cm-1": 800, "symmetry": "B2g", "relative_intensity": null, "raman_active": true, "kinetic_energy": "O 73%, Mn 27%", "motion": "stretches Mn–O antisymmetrically"}, {"frequency_cm-1": 801, "symmetry": "B1u (∥ c)", "relative_intensity": 17, "raman_active": false, "kinetic_energy": "O 72%, Mn 28%", "motion": "stretches Mn–O antisymmetrically"}, {"frequency_cm-1": 804, "symmetry": "Ag", "relative_intensity": null, "raman_active": true, "kinetic_energy": "O 74%, Mn 26%", "motion": "stretches Mn–O antisymmetrically"}, {"frequency_cm-1": 805, "symmetry": "B3u (∥ a)", "relative_intensity": 58, "raman_active": false, "kinetic_energy": "O 73%, Mn 26%", "motion": "stretches Mn–O antisymmetrically"}, {"frequency_cm-1": 810, "symmetry": "Au", "relative_intensity": null, "raman_active": false, "kinetic_energy": "O 77%, Mn 23%", "motion": "stretches Mn–O antisymmetrically"}, {"frequency_cm-1": 816, "symmetry": "B3g", "relative_intensity": null, "raman_active": true, "kinetic_energy": "O 74%, Mn 25%", "motion": "stretches Mn–O antisymmetrically"}, {"frequency_cm-1": 817, "symmetry": "Au", "relative_intensity": null, "raman_active": false, "kinetic_energy": "O 96%", "motion": "stretches Mn–O"}, {"frequency_cm-1": 817, "symmetry": "B2u (∥ b)", "relative_intensity": 1, "raman_active": false, "kinetic_energy": "O 99%", "motion": "stretches Mn–O symmetrically"}, {"frequency_cm-1": 818, "symmetry": "B2g", "relative_intensity": null, "raman_active": true, "kinetic_energy": "O 100%", "motion": "stretches Mn–O symmetrically"}, {"frequency_cm-1": 819, "symmetry": "Ag", "relative_intensity": null, "raman_active": true, "kinetic_energy": "O 98%", "motion": "stretches Mn–O symmetrically"}, {"frequency_cm-1": 837, "symmetry": "B1g", "relative_intensity": null, "raman_active": true, "kinetic_energy": "O 74%, Mn 26%", "motion": "stretches Mn–O antisymmetrically"}]}, "ground_state": {"method": "r²SCAN+U", "program": "dft", "energy_above_hull_meV_per_atom": 0, "magnetic_order": "antiferromagnetic", "kind_of_order_is_decided_in_this_method": false}, "notes_on_the_results": {"notes": ["The Born charges, as means over directions and each element's atoms, are 1.21 for K, 1.14 for Na, 2.96 for Mn and −1.63 for O. A line's dipole needn't follow from the mean Born charges, since their principal values run from −2.79 to −1.02 for O.", "The remaining notes are on the crystal's structure and ground state.", "The magnetic order is undecided, since the lowest states are too close to rank with confidence.", "The gap depends on the order: in r²SCAN+U and on the same k-points, another state, with a net moment of 2.0 μB per formula unit, has a gap that is 0.32 eV narrower."]}, "run_times": {"this_property": ["r²SCAN+U finite-difference Γ-point phonons with their ground state (32 atoms, 32 k-points, spin-polarised): 94 min on 16 vCPUs (Intel Xeon).", "r²SCAN+U single point with Berry-phase polarisation, 20 runs (32 atoms, 4×4×4 k-mesh, spin-polarised): 2.1 to 12 min each on 16 vCPUs, summing to 88 min.", "r²SCAN+U single point with Berry-phase polarisation, 6 runs (32 atoms, 4×4×4 k-mesh, spin-polarised): 23 to 25 s each on one H100 GPU, summing to 2.4 min.", "HSE06 single point (32 atoms, 9 k-points, spin-polarised): 4.8 min on 16 vCPUs (AMD EPYC).", "HSE06 DFPT permittivity and Born charges with their ground state (32 atoms, 9 k-points, spin-polarised): 13 min on 32 vCPUs (AMD EPYC).", "Together these used 57 vCPU-hours and 2.4 min of an H100."]}}